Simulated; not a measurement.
{"formula": "La3Ni4Ga4", "space_group": "I-43m", "property": "orbital make-up of the electronic states", "method": {"name": "r²SCAN, with Löwdin's projections of the states", "program": "our DFT code", "known_error": "In our tests on 61 crystals, our DFT code and VASP agreed within 0.05 eV on a centre and 1 point on a share nine times in ten, but another choice of orbitals often changes a share by 10 to 60% of itself, and typically moves a centre by 0.1 eV, or by 0.3 for an early metal's d and 0.7 for a metal's p."}, "notes": ["Our DFT code projects the states on free atoms' orbitals, made orthogonal by Löwdin's method, and our own script averages over energy, so counts and shares are approximate.", "A shell's centre is the mean energy of the middle 80% of its filled states, over all its element's atoms, and its marks are the means around their 10% and 90% points. Its count includes its share of the bonds, so a formally empty shell has one too.", "Energies are from the Fermi level, and states are counted down to −12 eV, or −17 for La 5d, Ga 4s and Ga 4p. A shell may have gaps between its marks, so its centre is a mean and needn't be a level. Weight in a distant band can pull a mark far out, and the centre too.", "Densities of states are of both spins, and are converged to about 5%, except beside narrow peaks and in dips. Those at the Fermi level are averaged over about 0.1 eV, so beside a steep edge they take in its tail.", "The rest of the states lies in shells that aren't named, such as most elements' outer s, or in no orbital, as between the atoms. Most metals' empty p shells aren't projected on, so their neighbours' counts and shares take in part of that weight.", "The d shell of La is wide enough to take in part of the neighbours' states, so its weight in the filled states and at the Fermi level can be too high.", "The f shell of La is empty in the free atom, so its count is mixed in from other states, and its weight in the filled states and at the Fermi level depends much on the projection."], "caution": "The crystal's structure or ground state is in some doubt; see the notes after the results.", "values": {"filled_shells": {"La 5d": {"electrons_per_atom": 2.3, "centre_eV": -2.4, "lower_mark_eV": -6.6, "upper_mark_eV": -0.3}, "La 4f": {"electrons_per_atom": 0.2, "centre_eV": -1.52, "lower_mark_eV": -4.1, "upper_mark_eV": -0.3}, "Ni 3d": {"electrons_per_atom": 8.8, "centre_eV": -2.08, "lower_mark_eV": -3.3, "upper_mark_eV": -1.1}, "Ga 4s": {"electrons_per_atom": 1.2, "centre_eV": -6.51, "lower_mark_eV": -7.8, "upper_mark_eV": -3.0}, "Ga 4p": {"electrons_per_atom": 2.2, "centre_eV": -2.34, "lower_mark_eV": -4.7, "upper_mark_eV": -0.5}}, "states_at_the_fermi_level_per_eV_per_atom": 0.57, "mean_states_per_eV_per_atom_in_ranges_from_the_fermi_level": {"−1.5 to 0 eV": 0.79, "−0.3 to 0 eV": 0.58, "0 to 0.3 eV": 0.7, "0 to 1.5 eV": 0.64}, "shares_at_the_fermi_level_percent": {"La 5d": 35, "Ni 3d": 33, "Ga 4p": 23, "La 4f": 3, "Ga 4s": 1, "the rest": 4}, "states_at_the_fermi_level_per_eV_per_atom_of_its_element": {"La 5d": 0.72, "La 4f": 0.065, "Ni 3d": 0.52, "Ga 4s": 0.015, "Ga 4p": 0.36}}, "structure": {"cell": {"a": 7.469}, "sites": [["La", "6b", 0, 0.5, 0.5], ["Ni", "8c", 0.1204, 0.1204, 0.1204], ["Ga", "8c", 0.3031, 0.3031, 0.3031]], "relaxed_in": "r²SCAN", "starting_structure": "a calculated one from the Alexandria database"}, "ground_state": {"method": "r²SCAN", "program": "our DFT code", "energy_above_hull_meV_per_atom": 23, "magnetic_order": "ferromagnetic"}, "notes_on_the_results": {"notes": ["Within 1.5 eV of the Fermi level the density of states, per eV and atom and averaged over about 0.1 eV, is highest (1.66) at the lower end of that range. Within 1.5 eV of the Fermi level it is lowest (0.18) at +0.75 eV.", "The remaining notes are on the crystal's structure and ground state.", "DFT often gives a metal weak moments that the real one lacks, so this one's may not be real."]}, "run_times": {"this_property": ["Our DFT code, r²SCAN single point with density of states (11 atoms, 7×7×7 k-mesh, 13×13×13 k-mesh for the density of states, spin-polarised): 51 s on 16 vCPUs (AMD EPYC)."]}}